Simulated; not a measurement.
{"formula": "BaCa3Ni2", "space_group": "C2/m", "property": "Bader charges", "method": {"name": "r²SCAN+rVV10, with Bader's analysis of the density", "program": "our DFT code", "known_error": "In our tests on over 100 crystals, our DFT code's and VASP's mean charges of an element differed by 0.01 e in the median, and by about 0.3 e at most, in perchlorates, where our DFT code's match a calculation with all the electrons."}, "notes": ["Sites are numbered by element in the order of the structure's list, and are given only where an element's atoms differ by 0.05 e or more.", "A Bader charge is not an oxidation state: in a salt it's usually smaller, and in an alloy it also counts how the atoms share the space.", "Our own script averages the atoms' charges, and gives any maximum of the density on a bond between two like atoms of a non-metal or metalloid to those atoms.", "Electrons between the atoms, as in an electride, count as an atom's unless the density has a maximum there."], "caution": "The crystal's structure or ground state is in some doubt; see the notes after the results.", "structure": {"cell": {"a": 17.771, "b": 4.051, "c": 12.675, "beta": 123.86}, "sites": [["Ba", "4i", 0.1567, 0, 0.246], ["Ca", "4i", 0.157, 0, 0.7587], ["Ca", "4i", 0.4068, 0, 0.5453], ["Ca", "4i", 0.4073, 0, 0.0631], ["Ni", "4i", 0.2389, 0, 0.0316], ["Ni", "4i", 0.2374, 0, 0.5346]], "relaxed_in": "r²SCAN+rVV10", "starting_structure": "a calculated one from the Alexandria database"}, "values": {"mean_charges_e": {"Ba": 0.76, "Ca": 0.82, "Ni": -1.61}, "charges_of_unlike_sites_e": {"Ca1": 1.02, "Ca2": 0.93, "Ca3": 0.52, "Ni1": -1.82, "Ni2": -1.41}, "mean_basin_volumes_Å3": {"Ba": 36.3, "Ca": 28.1, "Ni": 34.4}}, "ground_state": {"method": "r²SCAN+rVV10", "program": "our DFT code", "energy_above_hull_meV_per_atom": 59, "magnetic_order": "ferromagnetic", "kind_of_order_is_decided_in_this_method": false}, "notes_on_the_results": {"notes": ["The remaining notes are on the crystal's structure and ground state.", "The magnetic order is undecided, since the lowest states are too close to rank with confidence. DFT often gives a metal weak moments that the real one lacks, so this one's may not be real."]}, "run_times": {"this_property": ["Our DFT code, r²SCAN+rVV10 single point with Bader charges (12 atoms, 288 k-points, spin-polarised): 20 min on 16 vCPUs (AMD EPYC)."]}}